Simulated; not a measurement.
{"film": "amorphous In–Si–Zn oxide (In:Si:Zn = 3:1:2)", "defect": "one H in an oxygen vacancy", "series": "Single H atoms in oxygen vacancies in amorphous In–Si–Zn oxide (In:Si:Zn = 3:1:2), from site to site", "method": "Plane-wave PAW DFT in our DFT code, at the one k-point (¼, ¼, ¼) and at the film's own fixed lattice. r²SCAN found the structures, with the middle of a smooth cutoff at 330 eV in the searches and then at 540 eV. HSE06, DD-PBE0 and HISS are single points at those structures, at 510 eV. DD-PBE0 has 1/ε∞ = 0.282 of exact exchange, by the film's calculated ε∞, and HISS is a double range-separated hybrid. An even number of electrons was relaxed without spin, and then tested for a lower magnetic state in r²SCAN, but in the hybrids only at saddles with a narrow gap. \"HSE06, relaxed\" is no single point, but has each structure converged again in HSE06. At each charge DFT relaxed starting structures about the site, and for a full shell that stayed there a learned potential proposed more. The lowest form at the site was taken, which needn't be the lowest in the cell. Where hops were searched, it then settled, step by step, into any lower minimum that it reaches with its electrons kept, either over less than 0.2 eV or, if that minimum is no hop away, by a way no higher than its lowest hop. Values are for the settled form unless they say otherwise. Only forms with the H on metal were searched, and a hydroxyl beside trapped electrons may lie lower, as one did by 1.1 eV in r²SCAN in a cell of amorphous SnO₂. Further electrons count as the defect's if a metal within 4.2 Å of the H has a good share of them, so their trap may be a new bond beside it. Some starts at −1 moved metals, an O or the H by 1 to 3 Å to make room for one, and how fast such a form arises is unknown. The learned potential followed up only the first round of those starts, and only where that gave a new or lower form. A formation energy has the Fermi level at the conduction edge, counts O from ½O₂ and H from ½H₂ at rest, and has Kumagai and Oba's correction for a charge's images. A level (q/q′) is the Fermi level at which those charges tie. Levels are counted from the same method's conduction edge in the perfect cell, with its atoms at rest, so a negative one is in the gap and a positive one in the band. That edge is at Γ, from a 2×2×2 mesh. Electrons that spread over more than a quarter of the atoms are the band's, and give no value. Atoms' shares and charges, lengths and harmonic wavenumbers are r²SCAN's. A free energy adds the ideal gas and three modes for each atom that comes or goes, and no other change in the film's vibrations or edges. To see whether the glass itself had relaxed, each full shell's form was undone, with any missing O put back in the best of up to 25 holes. A form one hop away wasn't, and may include such a gain. It's the end of one of the lowest few hops, and others may end lower. A metal counts as bonded to O and to H within 2.65 and 2.45 Å for In, 2.15 and 1.95 Å for Si and 2.5 and 2.25 Å for Zn. A bond to O is broken or made if it passes that by 0.15 Å on both sides. Coordinates are in Å from the O, the vacant site, the H or the middle of two H.", "film's_making": "The film is modelled by 6 cubic and periodic cells of 145 atoms, with no surface and no hydrogen of their own. They're fully oxidised (In at +3, Si at +4, Zn at +2), so no cation dopes them, and they have no carriers. A learned potential cooled each from a melt, at 30 K/ps from 1,900 to 700 K, at no pressure. Its cations began mixed at random, and cells so small can't show whether they would separate. r²SCAN relaxed the cells to zero pressure, though a cube keeps a shear stress, mostly of 1 to 2 GPa, and aged them: it put a vacancy (neutral, and +2) or a proton at each O, or a hydride beside each metal atom, relaxed, undid that and relaxed again, and kept forms that were over 0.04 eV lower with no O–O or metal–metal bond. A wider search can still find lower ones. A sputtered or ALD film isn't made so, and its structure may differ.", "known_errors": "A random sample of defects was repeated, across some tens of amorphous oxides of In or Sn with various other cations. At the same structures, 34 r²SCAN levels differed in VASP by 0.03 eV, and 70 formation energies by 0.05 (root mean squares; 2 and 4% of the gap). From each method's conduction edge, 136 levels lay on average 0.53 eV higher in r²SCAN than in the RPA with G₀W₀'s edge, and 0.38 higher in HSE06 (20 and 14% of G₀W₀'s gap). DD-PBE0's and HISS's differed from the RPA's by 2 and 4% of it (root mean squares), though their gaps are 19 and 23% wider. None of those was a one-electron level, or that of a hydroxyl's own search. The following tests are of the same methods in amorphous In–Ga–Zn oxides, and not in this film. At 34 sites r²SCAN's search was repeated with twice the effort and another seed. Of their 60 forms, 49 kept their energy within 0.05 eV. Seven came out lower, by up to 0.4 eV (about 30% of r²SCAN's gap), and four higher, by up to 0.75. Forms in five compositions were relaxed again in cells eight times as large, in r²SCAN at the lower cutoff and with no new search. Some bare vacancies then gave their electrons to the band, and fell by 0.4 to 1.5 eV (30% of r²SCAN's gap or more), so the small cell can hold forms that a film wouldn't. They were all three neutral ones whose filled level lay within 0.3 eV of the conduction edge, three of 13 from there to 0.7, and seven of nine at +1 within 0.6, but none of 13 deeper forms. With electrons kept at the defect, 39 levels moved by 0.05 eV (root mean square; 4% of that gap), and 81 formation energies by 0.06, but 20 others, in which more than five atoms move over 0.5 Å, by 0.18 (15%). Those tests were made before starts that rearrange the film were added at −1. With about twice the starts, that form's energy then stayed within 0.05 eV at 11 of 16 sites, fell at two, by up to 0.7 eV (about half of r²SCAN's gap), and rose at three, by up to 0.5. In cells eight times as large, 20 forms with two electrons trapped beside one H were relaxed again too. Five of the nine whose filled level lay over r²SCAN's conduction edge or within 0.3 eV of it gave them to the band, but none of 11 deeper ones. With their electrons kept, their levels moved by 0.05 eV (root mean square; 3% of r²SCAN's gap).", "lab_check": "Nothing that this method gives for defects in this film has been checked against measurements. Against six measured amorphous oxides with Sn or Mg, HSE06's gaps were on average 31% too narrow, and HISS's and DD-PBE0's 12 and 15% off (root mean squares). What follows is of the same method in oxides of In, Ga and Zn alone. We found no measured thermodynamic level or formation energy of this defect in an amorphous film, so those and their trends with composition are unchecked. In crystalline ZnO, r²SCAN makes H on an O site a shallow donor, as is observed. Five of hydrogen's harmonic wavenumbers in crystalline ZnO and In₂O₃ were 5.3% from measured ones in r²SCAN (root mean square, with the stretches' anharmonicity taken out), which just misses our bar of 5%. This defect's two were 8% low and 5% high. HSE06's gap of amorphous InGaZnO₄ is 21% under measured ones, and DD-PBE0's and HISS's are 8 to 9% over.", "cell": {"atoms": "In30 Si10 Zn20 O85", "side_Å": 12.19, "film's_density_g/cm³": 5.81}, "site": "cell 4, site 113 (InZn3), an O that was chosen at random, apart from its cell's others", "that_O_in_the_perfect_film": {"its_metals_(and_how_many_O_each_has)": "Zn at 1.92 Å (4 O), Zn at 2.06 Å (5 O), Zn at 2.06 Å (5 O), In at 2.15 Å (6 O)", "Bader_charge_e": -1.29, "electron's_potential_energy_over_the_mean_at_O_eV": 0.39, "atoms_within_3.5_Å_xyz": "O 0.00 0.00 0.00; Zn 1.19 -1.17 -0.95; Zn -1.31 -1.57 0.21; Zn 0.92 1.01 1.54; In -1.74 1.25 0.02; O -1.04 1.42 2.08; O -0.05 -2.84 -0.61; O 2.88 0.95 0.67; O -3.07 -0.49 0.31; O 0.66 -1.28 -2.83; O -1.60 -1.80 2.09; O -0.71 2.99 -0.89; O -2.56 0.90 -2.05; O -0.18 1.55 -3.04; O 1.71 -0.27 2.95; O 2.85 -1.92 -0.25"}, "cell's_gap_eV": {"r²SCAN": 1.38, "HSE06": 2.46, "DD-PBE0": 3.46, "HISS": 3.33, "HSE06, relaxed": 2.53}, "calculated_static_permittivity_in_the_correction": 13.3, "charges": [{"charge": "+1", "starting_structures": "28", "hydrogen_is": "H on metal", "hydrogen": [{"nearest_O_Å": 2.894, "its_metals": "Zn at 1.71 Å (3 O), In at 1.96 Å (4 O)", "Bader_charge_e": -0.43}], "from_the_chosen_site_Å": 0.26, "film's_change": {"furthest_move": "O by 1.08 Å", "move_over_0.5_Å": "4 O, 5 Zn and 1 In", "bonds_broken": "5 In–O and 5 Zn–O", "bonds_made": "1 In–O and 4 Zn–O"}, "atoms_within_3.5_Å_xyz": "H 0.00 0.00 0.00; Zn 1.04 -1.18 -0.68; In -1.48 1.25 0.29; Zn -1.27 -2.22 0.81; O -0.90 1.49 2.31; O -0.54 -1.47 2.45; O 0.02 -2.89 -0.42; O 0.67 -1.22 -2.58; O -2.35 0.74 -1.62; Zn 1.08 1.60 2.32; O 2.62 1.10 1.05; O -0.56 3.00 -0.61; O -0.07 1.53 -2.73; Zn 1.49 -1.53 2.39; O 2.77 -1.86 -0.15; O -2.97 -1.36 0.75; Si 0.39 2.86 -1.93", "H's_wavenumbers_cm⁻¹": [1408, 687, 596], "formation_energy_eV": {"r²SCAN": 2.83, "HSE06": 2.8, "DD-PBE0": 3.23, "HISS": 3.21, "HSE06, relaxed": 2.83}, "of_which_the_images'_correction_in_r²SCAN_eV": 0.12, "to_add_for_a_free_energy_eV": {"note": "Those two gases can't be in equilibrium together. In H₂, water sets a far lower potential for O, which wasn't calculated."}}, {"charge": "0", "starting_structures": "10, of which 7 gave electrons to the conduction band and 1 trapped their charge elsewhere in the film", "hydrogen_is": "H on metal", "hydrogen": [{"nearest_O_Å": 2.748, "its_metals": "Zn at 1.60 Å (3 O), In at 2.19 Å (4 O)", "Bader_charge_e": -0.41}], "trapped_electrons": {"of_the_highest_filled_level": "Zn with 3 O has 18% (and gains 0.27 e), In with 4 O has 18% (and gains 0.43 e)", "closest_of_those_metals": "Zn–In at 2.85 Å, against 2.86 in the perfect film"}, "from_the_chosen_site_Å": 0.38, "film's_change": {"furthest_move": "O by 2.28 Å", "move_over_0.5_Å": "4 O, 2 Zn and 1 In", "bonds_broken": "3 In–O and 3 Zn–O", "bonds_made": "2 In–O, 1 Si–O and 2 Zn–O"}, "trapped_electrons'_Kohn–Sham_level_eV": {"r²SCAN": -0.25, "HSE06": -0.82, "DD-PBE0": -1.74, "HISS": -1.42, "HSE06, relaxed": -0.77}, "formation_energy_eV": {"r²SCAN": 4.34, "HSE06": 4.11, "DD-PBE0": 4.14, "HISS": 4.31, "HSE06, relaxed": 4.11}}, {"charge": "−1", "starting_structures": "114, of which 69 gave electrons to the conduction band, 3 trapped their charge elsewhere in the film and 3 went to another place or bonding", "hydrogen_is": "H on metal", "hydrogen": [{"nearest_O_Å": 2.426, "its_metals": "Zn at 1.56 Å (3 O)", "Bader_charge_e": -0.41}], "trapped_electrons": {"of_the_highest_filled_level": "In with 4 O has 18% (and gains 0.69 e), Zn with 3 O has 18% (and gains 0.45 e)", "closest_of_those_metals": "In–Zn at 2.57 Å, against 2.86 in the perfect film"}, "from_the_chosen_site_Å": 0.75, "film's_change": {"furthest_move": "O by 2.28 Å", "move_over_0.5_Å": "3 O, 3 Zn and 1 In", "bonds_broken": "3 In–O and 3 Zn–O", "bonds_made": "2 In–O, 1 Si–O and 3 Zn–O"}, "atoms_within_3.5_Å_xyz": "H 0.00 0.00 0.00; Zn 0.21 -1.23 -0.92; Zn 0.26 1.34 1.94; O 2.04 1.00 0.85; In -2.46 0.92 -0.06; O 1.94 -2.05 -0.24; Zn -2.33 -1.65 0.08; O -1.70 1.31 2.01; Zn 1.52 -1.77 1.85; O -1.33 2.62 -0.80; O -0.96 -2.85 -0.68; Zn 3.07 -0.41 -0.08; O 1.11 2.29 -1.77; O -0.06 -1.33 -2.86; O 1.05 -0.34 3.03; Si -0.42 2.62 -2.15", "H's_wavenumbers_cm⁻¹": [1741, 663, 389], "trapped_electrons'_Kohn–Sham_level_eV": {"r²SCAN": -0.36, "HSE06": -0.98, "DD-PBE0": -1.88, "HISS": -1.54}, "formation_energy_eV": {"r²SCAN": 4.36, "HSE06": 3.89, "DD-PBE0": 3.49, "HISS": 3.73}, "of_which_the_images'_correction_in_r²SCAN_eV": 0.05, "to_add_for_a_free_energy_eV": {"note": "Those two gases can't be in equilibrium together. In H₂, water sets a far lower potential for O, which wasn't calculated."}}], "level_(+1/−1)_from_the_conduction_edge_eV": {"r²SCAN": 0.77, "HSE06": 0.54, "DD-PBE0": 0.13, "HISS": 0.26}, "stable_charge_at_the_conduction_edge,_before_any_hop": {"r²SCAN": "+1", "HSE06": "+1", "DD-PBE0": "+1", "HISS": "+1"}, "those_methods_agree_on_it": true, "formation_energy_of_this_site's_vacancy_with_no_H,_before_any_settling_elsewhere,_by_charge_eV": {"+2": {"r²SCAN": 3.54, "HSE06": 3.68, "DD-PBE0": 4.55, "HISS": 4.54, "HSE06, relaxed": 3.7}, "0": {"r²SCAN": 3.53, "HSE06": 3.26, "DD-PBE0": 3.29, "HISS": 3.44, "HSE06, relaxed": 3.25}}, "energy_of_filling_it_from_H₂,_for_each_H,_with_electrons_at_the_conduction_edge_eV": {"from charge 0 to +1": {"r²SCAN": -0.7, "HSE06": -0.46, "DD-PBE0": -0.06, "HISS": -0.23, "HSE06, relaxed": -0.42}, "from charge +2 to +1": {"r²SCAN": -0.71, "HSE06": -0.87, "DD-PBE0": -1.32, "HISS": -1.33, "HSE06, relaxed": -0.86}}, "notes": ["At charge 0, in r²SCAN, the highest filled level lies over the conduction edge or within 0.6 eV of it, so in a larger cell the band may take its electrons.", "At charge −1, relaxing in HSE06 led to another structure, with a move of 0.8 Å, so that has no value.", "At charge −1, a start whose charge was trapped further off, and so doesn't count as this defect's, lay 0.3 eV lower in the search.", "At charge −1, the film doesn't go back once the defect is undone, but in r²SCAN stays 0.70 eV over where it began."], "note_on_the_runs": "A run of rough relaxations has up to four, with the time of all and the steps of the longest.", "run_times": ["rough r²SCAN relaxations of a search, in our DFT code, 75 runs (145 atoms): 55 to 1,925 s each on 4 vCPUs (AMD EPYC, AMD EPYC 9755, Intel Xeon).", "relaxations with a learned potential, and not DFT, 2 runs (145 atoms): 3 to 7 s each on one shared H100.", "r²SCAN relaxation and single point, in our DFT code, 7 runs (145 atoms): 175 to 633 s each on 8 vCPUs (AMD EPYC, AMD EPYC 9755, Intel Xeon).", "single points in HSE06, DD-PBE0, HISS, with the search for lower states, in our DFT code, 5 runs (145 atoms): 36 to 135 s each on one H100.", "HSE06 relaxation and single point, in our DFT code, 5 runs (145 atoms): 22 to 70 s each on one H100.", "r²SCAN force constants by finite differences, in our DFT code, 3 runs (145 atoms): 121 to 169 s each on 8 vCPUs (AMD EPYC, Intel Xeon).", "the molecule O₂ in each method, in our DFT code (2 atoms): 42 s on one H200.", "the molecule H₂ in each method, in our DFT code (2 atoms): 59 s on one H200.", "single points in r²SCAN, HSE06, DD-PBE0, HISS, with the search for lower states, in our DFT code (145 atoms): 92 s on one H100.", "single points in HSE06, with the search for lower states, in our DFT code (145 atoms): 34 s on one H100."]}